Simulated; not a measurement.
{"formula": "CdC7H2O6·3H2O", "space_group": "P1", "property": "dielectric response", "method": {"name": "r²SCAN perturbation theory, at 0 K", "program": "dft"}, "notes": ["Harmonic stretches of bonds to H lie several per cent above the real ones.", "Any group that turns in the real crystal, and would add to the static permittivity, is held here in one orientation.", "The indices and the reflectance, at normal incidence, hold well below the gap and above the vibrations, and the polarisability is by Clausius and Mossotti's relation. A single permittivity is a mean over directions, and the single index and the reflectance follow from the mean electronic permittivity. The principal indices are listed lowest first, and the birefringence is their spread.", "Tensors have x along a and y in the plane of a and b, and a Born tensor is that of the atom at its site's listed position, with a row for each direction of the field. An element's sites are numbered in the structure's order.", "The listed frequencies are harmonic, at Γ and transverse, with each degenerate set given once. Stability away from Γ wasn't calculated.", "The static permittivity is for a cell that keeps its shape, so it leaves out any part from a piezoelectric strain.", "The remaining notes are on the crystal's structure and ground state.", "The gap in r²SCAN is typically 20 to 30% too narrow, by our tests."], "structure": {"cell": {"a": 5.35, "b": 6.273, "c": 8.14, "alpha": 97.94, "beta": 105.17, "gamma": 110.21}, "sites": [["Cd", "1a", -0.007, -0.0023, -0.0055], ["H", "1a", 0.0272, 0.4537, 0.5023], ["H", "1a", 0.0797, 0.4461, 0.9478], ["H", "1a", 0.3439, 0.1763, 0.7416], ["H", "1a", 0.3877, 0.1772, 0.559], ["H", "1a", 0.3712, 0.755, 0.8259], ["H", "1a", 0.4959, 0.5662, 0.7884], ["H", "1a", 0.6671, 0.9651, 0.5878], ["H", "1a", 0.7989, 0.292, 0.7973], ["C", "1a", 0.2953, 0.8219, 0.2544], ["C", "1a", 0.5007, 0.724, 0.3416], ["C", "1a", 0.6772, 0.8168, 0.5097], ["C", "1a", 0.6815, 0.2567, 0.1595], ["C", "1a", 0.6944, 0.4524, 0.2962], ["C", "1a", 0.8804, 0.5347, 0.4622], ["C", "1a", 0.8811, 0.7252, 0.5816], ["O", "1a", 0.0524, 0.8097, 0.7366], ["O", "1a", 0.1384, 0.7182, 0.097], ["O", "1a", 0.3001, 1.0039, 0.3409], ["O", "1a", 0.4566, 0.2694, 0.681], ["O", "1a", 0.4712, 0.1684, 0.0223], ["O", "1a", 0.504, 0.5416, 0.2355], ["O", "1a", 0.5422, 0.7238, 0.8559], ["O", "1a", 0.8911, 0.2033, 0.1984], ["O", "1a", 0.9878, 0.2983, 0.8562]], "relaxed_in": "r²SCAN", "starting_structure": "a measured one from the Crystallography Open Database"}, "values": {"static_permittivity": 5.23, "electronic_permittivity": 2.81, "ionic_permittivity": 2.42, "refractive_index": 1.68, "principal_refractive_indices": [1.479, 1.734, 1.797], "birefringence": 0.318, "reflectance_below_the_gap": 0.064, "electronic_polarisability_Å3_per_formula_unit": 21.5, "static_permittivity_tensor": [[4.7, -0.27, 0.37], [-0.27, 4.29, 0.34], [0.37, 0.34, 6.7]], "electronic_permittivity_tensor": [[2.78, -0.33, 0.22], [-0.33, 2.54, 0.25], [0.22, 0.25, 3.1]], "born_charges_e": [{"site": "Cd", "mean": 2.6, "tensor": [[2.66, -0.18, 0.07], [-0.14, 2.33, 0.12], [0.12, 0.09, 2.81]]}, {"site": "H1", "mean": 0.15, "tensor": [[0.13, 0.05, -0.03], [0.05, 0.16, 0], [-0.02, 0, 0.17]]}, {"site": "H2", "mean": 0.65, "tensor": [[0.35, 0.03, -0.02], [0, 0.73, 0.41], [-0.06, 0.34, 0.85]]}, {"site": "H3", "mean": 0.53, "tensor": [[0.48, 0.08, -0.02], [0.05, 0.47, -0.05], [0, 0.06, 0.64]]}, {"site": "H4", "mean": 0.59, "tensor": [[0.4, -0.1, -0.24], [-0.08, 0.45, 0.27], [-0.17, 0.21, 0.92]]}, {"site": "H5", "mean": 0.67, "tensor": [[1.02, -0.24, 0.2], [-0.12, 0.36, -0.05], [0.39, -0.17, 0.62]]}, {"site": "H6", "mean": 0.57, "tensor": [[0.39, -0.17, -0.13], [-0.23, 0.81, 0.21], [-0.22, 0.12, 0.51]]}, {"site": "H7", "mean": 0.17, "tensor": [[0.16, 0.02, 0.02], [0.01, 0.16, -0.01], [0.03, 0, 0.18]]}, {"site": "H8", "mean": 0.6, "tensor": [[0.82, 0.02, 0.35], [-0.01, 0.3, -0.02], [0.41, -0.04, 0.69]]}, {"site": "C1", "mean": 1.73, "tensor": [[1.51, -0.7, 0.62], [-0.8, 1.38, 0.36], [0.51, 0.52, 2.29]]}, {"site": "C2", "mean": 0.44, "tensor": [[0.19, 0.01, -0.04], [-0.08, 0.4, 0.24], [-0.22, 0.39, 0.73]]}, {"site": "C3", "mean": -0.47, "tensor": [[-0.62, 0.23, -0.41], [0.14, -0.2, 0.12], [-0.73, 0.36, -0.6]]}, {"site": "C4", "mean": 1.83, "tensor": [[2.37, -0.5, 0.98], [-0.5, 1.08, 0.73], [0.29, 0.78, 2.04]]}, {"site": "C5", "mean": 0.51, "tensor": [[0.53, -0.18, 0.2], [0.02, 0.36, 0], [0.51, -0.18, 0.64]]}, {"site": "C6", "mean": -0.53, "tensor": [[-0.12, -0.02, 0.07], [0.11, -0.43, -0.46], [0.3, -0.6, -1.04]]}, {"site": "C7", "mean": 1.53, "tensor": [[0.99, -0.24, 0.7], [-0.26, 0.72, 0.53], [0.84, 0.42, 2.87]]}, {"site": "O1", "mean": -1.63, "tensor": [[-1.16, -0.02, -0.66], [0, -0.77, -0.43], [-0.63, -0.37, -2.98]]}, {"site": "O2", "mean": -1.47, "tensor": [[-1.02, 0.23, -0.45], [0.22, -1.18, -0.32], [-0.51, -0.16, -2.22]]}, {"site": "O3", "mean": -1.36, "tensor": [[-1.17, 0.5, 0.04], [0.56, -1.5, -0.3], [0.22, -0.59, -1.42]]}, {"site": "O4", "mean": -1.11, "tensor": [[-1.07, 0.16, 0.01], [0.17, -0.95, -0.19], [-0.02, -0.17, -1.3]]}, {"site": "O5", "mean": -1.43, "tensor": [[-1.53, -0.27, -0.86], [-0.14, -0.89, -0.38], [-0.47, -0.45, -1.87]]}, {"site": "O6", "mean": -0.77, "tensor": [[-0.77, 0.47, -0.17], [0.44, -0.55, -0.22], [-0.21, -0.31, -0.99]]}, {"site": "O7", "mean": -1.16, "tensor": [[-1.27, 0.08, -0.07], [0.07, -1.07, -0.2], [-0.12, -0.02, -1.16]]}, {"site": "O8", "mean": -1.45, "tensor": [[-2.29, 0.73, -0.01], [0.53, -1.01, -0.25], [0, -0.21, -1.05]]}, {"site": "O9", "mean": -1.17, "tensor": [[-1.01, 0, -0.15], [0, -1.16, -0.12], [-0.23, -0.03, -1.34]]}], "infrared_active_frequencies_cm-1": [78, 81, 97, 101, 111, 117, 121, 132, 139, 156, 161, 176, 184, 192, 208, 220, 227, 231, 251, 280, 312, 332, 387, 410, 457, 465, 478, 483, 513, 544, 555, 569, 621, 644, 686, 715, 726, 740, 758, 798, 807, 813, 820, 859, 906, 925, 947, 960, 984, 1133, 1145, 1249, 1339, 1372, 1423, 1444, 1561, 1589, 1607, 1625, 1643, 1650, 1672, 1699, 3211, 3254, 3374, 3455, 3480, 3490, 3571, 3712], "permittivity_that_each_adds": [0.15, 0.2, 0.05, 0.21, 0.2, 0.07, 0.09, 0.09, 0.1, 0.12, 0.02, 0.15, 0.03, 0.05, 0.02, 0.06, 0.02, 0.06, 0.03, 0.02, 0.03, 0.01, 0.01, 0.01, 0.02, 0.07, 0.01, 0.0, 0.0, 0.01, 0.02, 0.06, 0.04, 0.02, 0.05, 0.04, 0.01, 0.01, 0.02, 0.01, 0.01, 0.0, 0.01, 0.02, 0.01, 0.0, 0.0, 0.0, 0.01, 0.0, 0.0, 0.0, 0.0, 0.03, 0.03, 0.0, 0.05, 0.0, 0.02, 0.02, 0.01, 0.01, 0.0, 0.0, 0.0, 0.0, 0.01, 0.01, 0.0, 0.01, 0.0, 0.0], "other_optical_frequencies_cm-1": [], "highest_polar_longitudinal_frequency_cm-1": 3717}, "ground_state": {"method": "r²SCAN", "program": "dft", "energy_above_hull_meV_per_atom": 148, "magnetic_order": "none"}, "notes_on_the_results": {"notes": ["Of the 2.42 that the ions add to the mean permittivity, 0.21 comes from the vibration at 101 cm⁻¹ (kinetic energy 72% O and 16% Cd), 0.20 from that at 111 cm⁻¹ (70% O, 16% C and 13% Cd) and 0.20 from that at 81 cm⁻¹ (63% O, 18% Cd and 14% C). The lowest vibration that adds 0.1 or more is at 78 cm⁻¹ (44% O, 27% C and 26% Cd), and adds 0.15. The polar vibrations' mean frequency, weighted by what each adds and taken over inverse squares, is 134 cm⁻¹.", "The lowest optical vibration's kinetic energy is 44% O, 27% C and 26% Cd, and the highest one's 94% H."], "on_the_method": {"known_error": "In our tests against measurements, in r²SCAN, electronic permittivities of main-group and closed-shell compounds were typically 4% too high (65 crystals), and static ones under 20 were 4% off (85, mostly measured at room temperature), but no tested crystal was molecular or hydrogen-bonded."}}, "run_times": {"this_property": ["r²SCAN DFPT Γ-point phonons, permittivity and Born charges with their ground state (25 atoms, 48 k-points, further k-points of its own for the field's response): 58 s on 16 vCPUs (AMD EPYC)."]}}